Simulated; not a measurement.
{"formula": "La6Mg5In", "space_group": "Cmmm", "property": "relaxed structure and formation energy", "method": {"name": "r²SCAN", "program": "dft", "known_error": "On alloys and other crystals with few anions or none in our tests, it missed measured formation enthalpies by 0.05 eV per atom and volumes by 1.5% on average. Its competing phases and elements may have used any of our builds. Put on one zero, their energies agreed within 0.13 meV per atom in nine of ten, but about one magnetic run in fifty ended in another state."}, "notes": ["A learned potential took the relaxation's first steps, and DFT finished it. No distortion of lower symmetry was looked for, except any that an order of spins or orbitals brings, so the crystal may be unstable against one.", "The hull is built from a list of measured and predicted phases of these elements, in the same method. Most of those were relaxed by a learned potential and then loosely by DFT, which in a few left the potential's cell as it was.", "The states at the Fermi level are averaged over about 0.1 eV.", "A label such as La1 counts that element's sites, in the structure's order.", "The formation energy is relative to double hcp La, hcp Mg and tetragonal In.", "Our list of phases has no other structure of this formula, so none was compared."], "structure": {"cell": {"a": 5.618, "b": 16.865, "c": 7.943}, "sites": [["La", "4k", 0, 0, 0.2535], ["La", "8n", 0, 0.3344, 0.2505], ["Mg", "2b", 0.5, 0, 0], ["Mg", "4i", 0, 0.1668, 0], ["Mg", "4j", 0, 0.1705, 0.5], ["In", "2c", 0.5, 0, 0.5]], "relaxed_in": "r²SCAN", "before_relaxation": {"source": "a calculated one from the Alexandria database", "space_group": "Cmmm", "cell": {"a": 5.6, "b": 16.826, "c": 7.905}, "sites": [["La", "4k", 0, 0, 0.2525], ["La", "8n", 0, 0.334, 0.2504], ["Mg", "2b", 0.5, 0, 0], ["Mg", "4i", 0, 0.1667, 0], ["Mg", "4j", 0, 0.1697, 0.5], ["In", "2c", 0.5, 0, 0.5]]}}, "values": {"formation_energy_eV_per_atom": -0.217, "energy_above_hull_meV_per_atom": 10, "cohesive_energy_eV_per_atom": 3.1, "band_gap_eV": 0.0, "states_at_fermi_level_per_eV_per_atom": 1.15, "unenhanced_sommerfeld_coefficient_mJ_per_K2_per_mol_of_atoms": 2.71, "density_g_per_cm3": 4.72, "volume_Å3_per_atom": 31.36, "magnetic_order": "none", "dimensions_of_bonding": 3, "is_polar": false, "nearest_neighbours_Å": {"La–Mg": 3.4, "La–In": 3.42}, "neighbours": {"La1": "2 In at 3.42 Å, 6 Mg (4 at 3.46 and 2 at 3.48 Å) and 6 La (1 at 3.92, 4 at 3.96 and 1 at 4.03 Å)", "La2": "7 Mg at 3.40 to 3.46 Å, 1 In at 3.42 Å and 6 La (3 at 3.96, 1 at 3.98 and 2 at 4.00 Å)", "Mg1": "8 La (4 at 3.43 and 4 at 3.46 Å)", "Mg2": "8 La (4 at 3.44 and 4 at 3.46 Å)", "Mg3": "8 La (2 at 3.40, 4 at 3.44 and 2 at 3.48 Å)", "In": "8 La at 3.42 Å [cube]"}, "shortest_distances_of_other_pairs_Å": {"Mg–Mg": 3.88, "Mg–In": 3.97}, "lowest_mixture_of_other_formulas": [{"formula": "LaMg2", "space_group": "Fd-3m", "share_of_atoms": 0.5, "formation_energy_eV_per_atom": -0.15, "structure_is_by_analogy": true}, {"formula": "La3In", "space_group": "P6_3/mmc", "share_of_atoms": 0.333, "formation_energy_eV_per_atom": -0.392, "structure_is_by_analogy": true}, {"formula": "LaMg", "space_group": "Pm-3m", "share_of_atoms": 0.167, "formation_energy_eV_per_atom": -0.125, "structure_is_from": "the Materials Project"}], "energy_above_that_mixture_meV_per_atom": 10}, "notes_on_the_results": {"notes": ["The La₃In in the mixture lies 6 meV per atom below a measured form, which is in space group Pm-3m (COD 1538828).", "The relaxed crystal is itself among the listed phases, one from Alexandria.", "No lower state came from starting with parallel or opposed spins."]}, "run_times": {"relaxation_and_ground_state": ["The learned potential PET-MAD, first guess at the structure, which DFT may not use (12 atoms): 13 s on 4 vCPUs (AMD EPYC).", "r²SCAN single point, 2 runs (12 atoms): 17 s (120 k-points, light settings) and 61 s (24 k-points, spin-polarised) on 4 vCPUs (AMD EPYC).", "r²SCAN single point, 10 runs: from 12 s to 24 s (both of those: 12 atoms, 120 k-points, spin-polarised, light settings) on 16 vCPUs (AMD EPYC), summing to 3.0 min.", "r²SCAN relaxation (12 atoms, 120 k-points, 4 steps): 13 s on 16 vCPUs (AMD EPYC).", "r²SCAN single point with band energies (12 atoms, 144 k-points, bands at 118 k-points): 15 s on 16 vCPUs (AMD EPYC).", "Together these used 61 vCPU-minutes."]}}